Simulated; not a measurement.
{"what": "The passage of one H₂ molecule from the gas through monolayer h-BN with no defect.", "series": ["Gases through monolayer h-BN with no defect (the gas changes)", "H₂ through openings in monolayer h-BN (the opening changes)", "H₂ through sheets with no defect (the sheet changes)"], "method": "Plane-wave PAW DFT in VASP 6.6.1, with Gaussian smearing of 0.01 eV, and a correction of the energy for the cell's dipole. Structures, and every value that names no other method, are from r²SCAN+rVV10 on Γ alone, at its own lattice constant. Structures, paths and vibrations are on quicker settings (450 eV, coarser grids and softer datasets), and the values under energies are single points at 500 eV. At each minimum and top the next lower total moment was tried too. So was the next higher, if the free guest and the empty sheet have that much, if moments were opposed, or if the gap for turning a spin was under 1.2 eV. Where a low-lying state had two or more unpaired electrons on separate atoms, one start with those opposed was tried as well. The values of HSE06+D3(BJ), rev-vdW-DF2, RPBE+D3(0) are single points at those structures, from r²SCAN+rVV10's lowest spin state and any of another total within 0.4 eV, and not their own minima or saddles. D3 is added by the library dftd3, with no three-body term. The periodic cell is neutral, with one guest, and the sheet free-standing, with no substrate or field. Spin is collinear, with no spin–orbit coupling. Energies are static, with no zero-point or thermal terms, except where they say so.", "search": "The learned potential PET-MAD-S 1.6 proposed the structures. It relaxed the gas from 36 random places and turns within the sheet, each at a fixed height and within 1.9 Å of the cell's middle, and from ten above it. From 0 of the lowest of those in which the gas and the sheet stayed whole, it pulled the gas out to both sides, which gave no whole way through. Minima were relaxed in r²SCAN+rVV10 with every atom free and the cell fixed. No way was tried on which the gas comes out in pieces or changes atoms with the sheet, and reactions weren't searched for, so a lower route or minimum may exist.", "lab_check": "This kind missed four of its five marks against measurements, in r²SCAN+rVV10, one of them only for want of two rates. The barriers out of bilayer silica's cage for Ar, Kr and Xe are 1% under, 11% over and 22% over those that we infer from release temperatures on Ru (Zhong et al., Adv. Funct. Mater. 29, 1806583), so their rise from Ar to Xe is 57% too steep. Ten wells on graphene are 19% deeper in all than values scaled from graphite's, and neon's twice as deep. Three wells' heights are within 4%. Of twelve measured limits on rates through perfect sheets, ten are met, and for two we have no rate. We found no measured barrier for a known vacancy, boundary or hole, so those are unchecked.", "known_errors": "The search can miss a lower path or minimum. Eight random cases were searched again, harder and from another seed: seven gave the same within 2 meV, and one a top 16% higher. In cells 1.8 times as large, three cases on graphene and h-BN had tops and wells within 7%. The other functionals are at the main one's lattice constant, so part of their spread is strain. In graphene and h-BN, RPBE gains about 0.8 eV for each Å by which the sheet's bonds lengthen in all, which can be most of a low barrier, and rev-vdW-DF2 a third of that. On the chalcogenides that turns the relaxations' noise into up to 0.01 eV, or all of helium's well. ", "definitions": "Energies count from the free, relaxed gas and the empty sheet, unless they say otherwise. The path runs from above the sheet to below it. A height is that of the gas's centre of mass over the sheet's middle plane, as that lies about the opening. A well is a minimum in which the gas is whole, and none of its atoms lies within 1.2 times their covalent radii's sum of one of the sheet's. A minimum that fails that test counts as bonded, but for a noble gas's. The energy that is simply called the well's is that of the lowest before the path's first hump, or where the faces are alike, of any deeper one after its last, whose mirror image would come first. One within the opening is any between the first and last humps, and can lie outside the sheet. The contacts are the shortest, and the tightest for the atoms' covalent radii, and needn't be whole shells. An element's widening is the mean move, away from the gas and within the sheet's plane, of its atom that is nearest to the gas and any up to 0.3 Å further. A tilt is the angle of the molecule's axis from the upward normal.", "empty_sheet": {"cell": "B36N36", "lattice_constant_A": 2.498, "faces_are_alike": true, "widest_straight_channel_radius_to_the_nuclei_A": 1.44, "buckling_A": 0.01, "cell_moment_muB": 0, "gap_between_the_cells_levels_at_Γ_eV": {"r²SCAN+rVV10": 5.18, "HSE06+D3(BJ)": 5.65}}, "free_gas": {"bonds_A": ["H–H 0.742"], "moment_muB": 0}, "outcome": "There is no barrier to give, as the learned potential found no way on which the gas came through whole and left the sheet's atoms in their places. DFT didn't test that.", "energies": {"well_over_the_free_gas_eV": {"r²SCAN+rVV10": -0.043, "HSE06+D3(BJ)": -0.056, "rev-vdW-DF2": -0.052, "RPBE+D3(0)": -0.059}}, "agreement": {"well_over_the_free_gas": "The 4 functionals span 0.016 eV (37% of r²SCAN+rVV10's value), and agree on the sign."}, "well": {"height_A": 3.03, "tilt_degrees": 89, "own_bonds_A": ["H–H 0.742"], "closest_contacts_A": ["H to B 3.26", "H to B 3.29", "H to B 3.30", "H to N 3.18", "H to B 3.32", "H to N 3.21"], "bader_charge_e": 0.0, "largest_move_of_a_sheet_atom_A": 0.02, "cell_moment_muB": 0, "gap_between_the_cells_levels_at_Γ_eV": {"r²SCAN+rVV10": 5.21, "HSE06+D3(BJ)": 5.67}}, "structures": {"about": "Cartesian positions in Å, from r²SCAN+rVV10, of the guest and then of 24 of the sheet's atoms about its way.", "cell": [[14.99, 0.0, 0.0], [-7.495, 12.982, 0.0], [0.0, 0.0, 14.0]], "empty": ["B 0.00 1.44 0.00", "N 1.25 0.72 0.00", "B -1.25 3.61 0.00", "N 0.00 2.88 0.00", "B 2.50 -2.88 0.00", "B 1.25 -0.72 0.00", "N 2.50 -1.44 0.00", "B 2.50 1.44 0.00", "N 3.75 0.72 0.00", "B 1.25 3.61 0.00", "N 2.50 2.88 0.00", "B 3.75 -0.72 0.00", "N -3.75 0.72 0.00", "B -2.50 -2.88 0.00", "N -1.25 -3.61 0.00", "B -3.75 -0.72 0.00", "N -2.50 -1.44 0.00", "B -2.50 1.44 0.00", "N -1.25 0.72 0.00", "N -2.50 2.88 0.00", "B 0.00 -2.88 0.00", "N 1.25 -3.61 0.00", "B -1.25 -0.72 0.00", "N 0.00 -1.44 0.00"], "well": ["H 0.32 0.19 3.02", "H -0.41 0.33 3.03", "B 0.00 1.44 -0.01", "N 1.25 0.72 -0.02", "B -1.25 3.61 0.00", "N 0.00 2.88 -0.01", "B 2.50 -2.88 0.00", "B 1.25 -0.72 -0.01", "N 2.50 -1.44 -0.01", "B 2.50 1.44 -0.01", "N 3.75 0.72 0.00", "B 1.25 3.61 0.00", "N 2.50 2.88 0.00", "B 3.75 -0.72 0.00", "N -3.75 0.72 0.00", "B -2.50 -2.88 0.00", "N -1.25 -3.61 0.00", "B -3.75 -0.72 0.00", "N -2.50 -1.44 -0.01", "B -2.50 1.44 -0.01", "N -1.25 0.72 -0.02", "N -2.50 2.88 0.00", "B 0.00 -2.88 -0.01", "N 1.25 -3.61 0.00", "B -1.25 -0.72 -0.01", "N 0.00 -1.44 -0.01"]}, "run_times": ["r²SCAN+rVV10 relaxations of the perfect sheet's unit in VASP, at eight lattice constants (2 atoms): 412 s on 8 vCPUs (AMD EPYC).", "r²SCAN+rVV10 relaxation in VASP, with any trials of other spin states, 2 runs (72 to 74 atoms): 275 to 1,071 s each on 16 vCPUs (AMD EPYC).", "r²SCAN+rVV10 relaxation in VASP, with any trials of other spin states (2 atoms): 126 s on 8 vCPUs (AMD EPYC).", "a search for resting places and paths, by the learned potential PET-MAD-S 1.6 (74 atoms): 315 s on 8 vCPUs (AMD EPYC).", "single points in VASP, with any trials of other spin states, by r²SCAN+rVV10, rev-vdW-DF2, RPBE+D3(0), 2 runs (72 to 74 atoms): 446 to 1,368 s each on 16 vCPUs (AMD EPYC).", "single points in VASP, with any trials of other spin states, by r²SCAN+rVV10, HSE06+D3(BJ), 2 runs (72 to 74 atoms): 250 to 751 s each on 32 vCPUs (Intel Xeon).", "the guest's vibrations by finite differences, in r²SCAN+rVV10, in VASP (2 atoms): 444 s on 8 vCPUs (Intel Xeon).", "single points in VASP, with any trials of other spin states, by r²SCAN+rVV10, rev-vdW-DF2, RPBE+D3(0) (2 atoms): 171 s on 8 vCPUs (AMD EPYC).", "single points in VASP, with any trials of other spin states, by r²SCAN+rVV10, HSE06+D3(BJ) (2 atoms): 130 s on 8 vCPUs (AMD EPYC).", "single points in VASP, with any trials of other spin states, by r²SCAN+rVV10 (2 atoms): 59 s on 8 vCPUs (Intel Xeon)."]}